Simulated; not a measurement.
{"formula": "SrAg2SiS4", "space_group": "I222", "property": "lattice thermal conductivity", "of": {"temperature_K": 300}, "method": {"name": "the phonons' Boltzmann equation with three-phonon, four-phonon and isotope scattering, and wave-like tunnelling between branches, on forces from r²SCAN", "program": "The DFT code, phono3py 4.13 and FourPhonon 1.3, with our own scripts for the force constants", "known_error": "In our tests near 300 K, some in PBEsol, crystals that were too anharmonic for this method or had imaginary modes came out at 0.3 to 4 times the measured value."}, "notes": ["The crystal is taken as perfectly ordered, and any mixing of its elements on one kind of site, as in a solid solution, would usually lower the conductivity, and greatly if their masses differ widely.", "Wavevectors q are in the reciprocal axes of the conventional cell.", "The remaining notes are on the crystal's structure and ground state.", "r²SCAN puts Cu's and Ag's filled d levels too high, so such a compound's gap is typically 0.6 to 1.1 eV too narrow, and can close."], "caution": "Some of these results are doubtful; see the notes after them.", "structure": {"cell": {"a": 6.747, "b": 6.841, "c": 7.626}, "sites": [["Ag", "4i", 0, 0, 0.2966], ["Sr", "2b", 0.5, 0, 0], ["Si", "2d", 0, 0.5, 0], ["S", "8k", 0.1827, 0.3164, 0.8422]], "relaxed_in": "r²SCAN", "starting_structure": "a calculated one, made by putting other elements into a structure from the Materials Project or the Crystallography Open Database and relaxing it with the learned potential PET-OMat"}, "values": {"conductivity_W_per_m_K": null}, "ground_state": {"method": "r²SCAN", "program": "dft", "energy_above_hull_meV_per_atom": 0, "magnetic_order": "none"}, "notes_on_the_results": {"notes": ["The conductivity isn't settled, since at 300 K the calculated widths of its phonons are on average 11.1% of their frequencies, and we trust this perturbation theory only up to 8%. Without four-phonon scattering, whose calculated rates are unsure once they are so high, the mean width would be 5.1%. The fitted force constants give no imaginary phonon.", "The solution itself came to 0.70 W/(m K), as a mean over directions. That and the figures below may be far off, and count as no values. In our tests, crystals that were too anharmonic mostly came out at 0.4 to 0.9 times their measured conductivities, but CuI at 4 times. The force constants were fitted to the forces in 178 randomly displaced supercells, with Born charges found by perturbation theory with r²SCAN.", "By direction, the solution came to 0.87 W/(m K) along a, 0.55 along b and 0.68 along c.", "The heat capacity is 1.70 MJ/(m³ K). In displacements as large as classical thermal motion's, the cubic forces are 19% of the harmonic ones. The strongest bonds set that figure, which says little of a loosely held atom. Over all the modes, most of which carry little heat, the phonons' widths are on average 11.1% of their frequencies, and would be 5.1% without four-phonon scattering. Four-phonon collisions make 19% of the scattering of those that carry the heat.", "Half of the heat is carried by phonons below 32 cm⁻¹, and nine tenths below 183, in a spectrum that reaches 536 and whose widest gap runs from 396 to 494. Half is carried by free paths of over 12 nm, in modes that hold 0.49% of the heat capacity. Half is carried by phonons that are faster than 1.9 km/s, and half by those that live longer than 5.7 ps. These medians follow whichever modes still carry the heat, so more scattering can raise them.", "By frequency, in steps of 50 cm⁻¹ from zero, the shares of the heat are 65, 18, 5, 4, 2 and 4%, with 2% above 300. By branch, counted from the lowest at each wavevector, the first 6 carry 18, 27, 20, 1, 2 and 3%, and the other 18 together 29%.", "These are the 8 modes with the largest shares of the heat on this mesh of 1,458 wavevectors, each with its number of equivalent wavevectors, its frequency, speed and lifetime, and their joint share: branch 3 at q = (1/9, 0, 0), ×2, 27 cm⁻¹, 4.8 km/s, 14 ps, 4.0%; branch 2 at q = (0, 0, 1/9), ×2, 11 cm⁻¹, 2.1 km/s, 74 ps, 3.5%; branch 3 at q = (1/9, 0, 1/9), ×4, 32 cm⁻¹, 4.1 km/s, 10 ps, 3.4%; branch 3 at q = (0, 0, 1/9), ×2, 18 cm⁻¹, 3.3 km/s, 29 ps, 3.2%; branch 1 at q = (0, 0, 1/9), ×2, 10 cm⁻¹, 2.1 km/s, 63 ps, 2.9%; branch 2 at q = (1/9, 1/9, 0), ×4, 17 cm⁻¹, 2.0 km/s, 27 ps, 2.3%; branch 2 at q = (0, 1/9, 0), ×2, 12 cm⁻¹, 2.1 km/s, 38 ps, 2.1%; branch 2 at q = (1/9, 1/9, 1/9), ×8, 20 cm⁻¹, 1.9 km/s, 15 ps, 2.0%. The modes nearest Γ also stand for the longer waves that the mesh misses, so their shares, and those of the lowest frequencies, depend on the mesh. The four-phonon rates are sampled at random, so the lifetime and share of a mode that is scattered mostly that way can be far off.", "It would be 23% higher without four-phonon scattering, 1% higher with one isotope of each element, and the same by relaxation times. Tunnelling between modes gives 27% of it, or 0.19 W/(m K), which is left out of the shares of the heat above. Our own correction for the longest sound waves, which phono3py's mesh samples poorly, gives 11% of the conductivity. In grains of 100 nm, whose walls scatter every phonon, it is 0.60 W/(m K), or 86% as much. That includes 0.19 W/(m K) of tunnelling, which was calculated again with the walls' scattering added to the modes' widths. Of the heat in those grains, tunnelling aside, half is carried below 36 cm⁻¹ and nine tenths below 209, and the lowest three branches carry 57%. With tunnelling, the conductivity within such a grain is 0.76 W/(m K) along a, 0.48 along b and 0.55 along c. Tunnelling isn't calculated again for the mean values without four-phonon scattering and with one isotope of each element, but is held at 0.19 W/(m K).", "By the fitted force constants, the lowest optical mode at Γ is 45 cm⁻¹, moving the atoms mostly along c, with 100% of its kinetic energy on Ag; and the lowest mode of the waves that double the cell, at the zone-boundary point q = (0, 0, 1), is 32 cm⁻¹, moving the atoms mostly along c, with 100% of its kinetic energy on Ag. Under 40 cm⁻¹ the fit can be off by tens of cm⁻¹, and can hide a weak instability. A mode can be low because its atoms are heavy, so these shares needn't show which atom is held most loosely.", "At 300 K its phonons are strongly damped. Heat then also shifts their frequencies, which is left out, and can change the value by a third or more.", "A separate calculation of its harmonic spectrum, by frozen waves, found no imaginary mode at its own wavevectors."]}, "run_times": {"this_property": ["Drawing of randomly displaced supercells: 2 s on 4 vCPUs (AMD EPYC).", "r²SCAN single point, 82 runs: from 6 s (40 atoms, 9 k-points) to 15 s (40 atoms, 12 k-points) on 16 vCPUs (AMD EPYC), summing to 13 min.", "r²SCAN single point, 100 runs: from 8 s (24 atoms, 12 k-points) to 32 s (32 atoms, 12 k-points) on 4 vCPUs (AMD EPYC), summing to 31 min.", "r²SCAN DFPT permittivity and Born charges with their ground state (8 atoms, 96 k-points, further k-points of its own for the field's response): 23 s on 16 vCPUs (AMD EPYC).", "phono3py and FourPhonon, phonon Boltzmann transport with three-phonon scattering and randomly sampled four-phonon processes, after a fit of force constants to given forces (8 atoms, 1,458 three-phonon q-points): 3.8 min on 16 vCPUs (AMD EPYC).", "Together these used 6.7 vCPU-hours."]}}